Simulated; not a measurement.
{"formula": "Cs5KH6", "space_group": "C2/m", "property": "orbital make-up of the electronic states", "method": {"name": "r²SCAN+rVV10, with Löwdin's projections of the states", "program": "our DFT code", "known_error": "In our tests on 61 crystals, our DFT code and VASP agreed within 0.05 eV on a centre and 1 point on a share nine times in ten, but another choice of orbitals often changes a share by 10 to 60% of itself, and typically moves a centre by 0.1 eV, or by 0.3 for an early metal's d and 0.7 for a metal's p."}, "notes": ["Our DFT code projects the states on free atoms' orbitals, made orthogonal by Löwdin's method, and our own script averages over energy, so counts and shares are approximate.", "A shell's centre is the mean energy of the middle 80% of its filled states, over all its element's atoms, and its marks are the means around their 10% and 90% points. Its count includes its share of the bonds, so a formally empty shell has one too.", "Energies are from the valence-band top, and states are counted down to −12 eV, or −17 for Cs 5p and K 3p. A shell may have gaps between its marks, so its centre is a mean and needn't be a level. Weight in a distant band can pull a mark far out, and the centre too.", "The shares of the highest filled and the lowest empty state are means over any states that are degenerate with them. Those within 0.3 eV can differ, since a flatter band nearby can outweigh that state.", "The empty d shell of Cs isn't projected on, so the other atoms' shares take in part of that weight.", "These states are calculated without spin–orbit coupling, which would split Cs 5p.", "The remaining notes are on the crystal's structure and ground state.", "The gap in r²SCAN+rVV10 is typically 20 to 30% too narrow, by our tests."], "caution": "Some of these results are doubtful; see the notes after them.", "structure": {"cell": {"a": 7.583, "b": 13.111, "c": 7.56, "beta": 109.52}, "sites": [["Cs", "2a", 0, 0, 0], ["Cs", "4g", 0, 0.331, 0], ["Cs", "4h", 0, 0.1665, 0.5], ["K", "2d", 0, 0.5, 0.5], ["H", "4i", 0.2675, 0, 0.7411], ["H", "8j", 0.2362, 0.3434, 0.739]], "relaxed_in": "r²SCAN+rVV10", "starting_structure": "a calculated one from the Alexandria database"}, "values": {"filled_shells": {"Cs 5p": {"electrons_per_atom": 6.0, "centre_eV": -8.39, "lower_mark_eV": -8.8, "upper_mark_eV": -8.1}, "K 3p": {"electrons_per_atom": 6.0, "centre_eV": -13.44, "lower_mark_eV": -13.5, "upper_mark_eV": -13.4}, "H 1s": {"electrons_per_atom": 1.6, "centre_eV": -0.65, "lower_mark_eV": -1.2, "upper_mark_eV": -0.3}}, "shares_within_0.3_eV_of_the_valence_band_top_percent": {"H 1s": 87, "the rest": 13}, "shares_within_0.3_eV_of_the_conduction_band_bottom_percent": {"H 1s": 2, "the rest": 98}, "shares_of_the_highest_filled_state_percent": {"H 1s": 93, "the rest": 7}, "shares_of_the_lowest_empty_state_percent": {"the rest": 100}}, "ground_state": {"method": "r²SCAN+rVV10", "program": "our DFT code", "energy_above_hull_meV_per_atom": 15, "magnetic_order": "none"}, "notes_on_the_results": {"notes": ["The highest energy at which Cs 5p holds most of the states is −8.02 eV, and the next band begins 6.25 eV above that. The highest energy at which K 3p holds most of the states is −13.42 eV, and the next band begins 4.35 eV above that.", "The rest of the states lies in shells that aren't named, such as most elements' outer s, or in no orbital, as between the atoms. At the conduction-band bottom it is so large that the named shells are a poor description. Most metals' empty p shells aren't projected on, so their neighbours' counts and shares take in part of that weight."]}, "run_times": {"this_property": ["Our DFT code, r²SCAN+rVV10 single point with density of states (12 atoms, 4×4×4 k-mesh, 648-point k-mesh for the density of states): 33 s on 16 vCPUs (Intel Xeon)."]}}